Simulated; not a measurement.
{"fragment": "CC(O)CHCO", "formula": "C4HO2", "face": "Rh(100)", "about": "Part of a network of reactions for the thermal atomic layer deposition of Rh on itself. The slab was cut from the crystal at rev-vdW-DF2's lattice (a = 3.811 Å), and is 7.6 Å thick, with its lowest 60% of atoms held. In rev-vdW-DF2 its surface energy is 14% above that of the lowest face that was tried, (111). In rev-vdW-DF2's tests of this slab with Cl, CO and an adatom, a finer k-mesh than the energies' moved an energy of adsorption by up to 0.01 eV (0.6%), a wider cell (where the site was the same) by 0.007 eV (0.4%), and more held layers by 0.02 eV (1.1%), where the percentages are of those energies' mean size.", "method": "Plane-wave PAW DFT. rev-vdW-DF2 made the structures and vibrations, from starts that learned potentials proposed, and r²SCAN+rVV10, optB88-vdW and RPBE are single points on those structures. optB88-vdW is close kin to rev-vdW-DF2, so their agreement shows little, and RPBE has no dispersion, so it binds large fragments too weakly. A star marks what is adsorbed. Each fragment is alone in its cell on a clean face, where a film that grows is crowded and rough. Energies are electronic, with no zero-point energy unless they say so. The slab is Rh80, with its lowest 48 atoms held, in a cell of 1.16 nm² by 25 Å, with a dipole correction. Its k-mesh is 2×2 shifted for structures and 3×3 for energies, which are extrapolated from a Gaussian smearing of 0.2 eV. Each energy had a search for lower electronic states. rev-vdW-DF2's also tested for a magnet, and the other methods have spin only where it found one. Free molecules and solids were relaxed in rev-vdW-DF2 too, in cells and meshes of their own, and each method has one cutoff for them and the slab. Atoms count as bonded within 1.22 times the sum of their covalent radii plus 0.1 Å, and hollows of different stacking aren't told apart. Wavenumbers are with the slab held still, so by the reduced mass the stretch of a bond to one of its atoms is too low, by up to about half where that atom is much the lighter.", "search": "The learned potential PET-MAD relaxed 112 starts, which were made by docking it at random sites. It then tried 96 changes to the lowest. Another learned potential relaxed 144 more starts. DFT relaxed 5 of the proposed structures.", "known_errors": ["Against 9 binding energies of H, O and small molecules on Ru, Rh and Ir, derived from measurements, the mean absolute error was 0.33 eV (29% of the mean size) in rev-vdW-DF2, 0.49 (43%) in r²SCAN+rVV10, 0.33 (29%) in optB88-vdW and 0.29 (25%) in RPBE. In rev-vdW-DF2, all of them were too strong. RPBE's error is mostly that of NH₃ and two alkanes, which it binds too weakly or not at all. In rev-vdW-DF2, 7 differences between them of over 0.2 eV (0.61 on average) were 25% off, and 100% had the right sign. So rev-vdW-DF2 missed our pass mark (0.2 eV and 25%, with differences under 50% off and 85% right in sign). Trends between faces are barely tested. No measured case had a halogen, a precursor or a large ligand, or was on Mo or a compound.", "A random 75 early fragments were searched again, about three times as hard and from another seed. In rev-vdW-DF2 that found a state over 0.1 eV lower (3% of a mean formation energy) in 6 of them, by at most 0.8 eV. The larger ones among them had had about 50 to 65 starts on PET-MAD, where later ones have 112."], "first_starts_that_became_something_else_on_PET-MAD": {"CC(O)CCO* + H*": 4, "OCCHCCO*": 4, "cyclo[C(CHCO)CO]*": 1}, "formation_energy_eV": {"reaction": "4 CH4(g) + 2 H2O(g) → CC(O)CHCO* + 9.5 H2(g)", "rev-vdW-DF2": 4.94, "r²SCAN+rVV10": 5.37, "optB88-vdW": 4.96, "RPBE": 6.75, "range": "1.81 eV, 33% of their mean size (0.43 eV without RPBE)", "signs": "agree"}, "in_rev-vdW-DF2": {"bonded": "C to 4 Rh; C to 1 Rh; C to 2 Rh; O to 2 Rh", "bonds_to_the_slab_Å": {"C1–Rh(s)": [1.98, 2.06, 2.13, 2.3], "C4–Rh(s)": [2.24], "C6–Rh(s)": [2.05, 2.17], "O7–Rh(s)": [2.12, 2.16]}, "own_bonds_Å": {"C1–C2": 1.51, "C2–O3": 1.22, "C2–C4": 1.48, "C4–H5": 1.09, "C4–C6": 1.42, "C6–O7": 1.33}, "bader_charge_e": -1.01, "bader_charges_e": {"C1": -0.42, "C2": 1.02, "O3": -1.08, "C4": -0.09, "H5": 0.09, "C6": 0.46, "O7": -1.0}, "work_function_eV": {"clean": 5.37, "with_it": 5.72}, "d_band_centre_of_the_bonded_atoms_when_clean_eV": -1.69, "largest_move_of_a_slab_atom_Å": 0.23, "wavenumbers_cm-1": "71 152 211 238 259 335 346 398 459 483 565 587 660 835 892 1045 1094 1164 1323 1654 3078", "poses_and_their_eV_above_it_on_the_structures_mesh": [["C to 4 Rh; C to 1 Rh; C to 2 Rh; O to 2 Rh", 0.0], ["C to 4 Rh; C to 2 Rh (×2); O to 1 Rh; C to 1 Rh; O to 2 Rh", 0.04]], "structure_Å": "C1 0.00 0.00 0.99; C2 -0.30 -0.50 2.39; O3 0.50 -0.66 3.30; C4 -1.73 -0.88 2.36; H5 -2.18 -1.52 3.13; C6 -2.52 -0.06 1.50; O7 -3.84 -0.03 1.58; Rh(s) 1.16 -1.41 0.04; Rh(s) 1.16 1.30 0.06; Rh(s) -1.55 -1.51 0.21; Rh(s) -1.57 1.21 0.19; Rh(s) -4.29 -1.48 0.04; Rh(s) -4.28 1.36 0.04"}, "run_times": ["a search for a fragment's poses with the learned potential PET-MAD (87 atoms): 983 s on 16 vCPUs (AMD EPYC).", "relaxations with a learned potential, and not DFT (87 atoms): 36 s on one shared H100.", "rev-vdW-DF2 relaxation of a slab, 6 runs (80 to 87 atoms): 67 to 282 s each on 16 vCPUs (AMD EPYC, Intel Xeon).", "rev-vdW-DF2 single point on a slab, with a search for lower electronic states, 4 runs (80 to 87 atoms): 36 to 1,349 s each on 16 vCPUs (AMD EPYC, Intel Xeon).", "r²SCAN+rVV10 single point on a slab, with a search for lower electronic states, 2 runs (80 to 87 atoms): 157 to 233 s each on 16 vCPUs (AMD EPYC).", "optB88-vdW single point on a slab, with a search for lower electronic states, 2 runs (80 to 87 atoms): 103 to 129 s each on 16 vCPUs (AMD EPYC, Intel Xeon).", "RPBE single point on a slab, with a search for lower electronic states, 2 runs (80 to 87 atoms): 89 to 153 s each on 16 vCPUs (Intel Xeon).", "rev-vdW-DF2 force constants of an adsorbate by finite differences in the DFT code, 2 runs (87 atoms): 515 to 1,755 s each on 16 vCPUs (AMD EPYC, Intel Xeon)."]}